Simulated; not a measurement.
{"formula": "PbHgO3", "space_group": "R-3", "property": "band gap", "method": {"name": "HSE06, without phonons or spin–orbit coupling, but for the values that name the coupling", "program": "dft", "known_error": "In our tests on 27 semiconductors to which it gave under 1 eV, HSE06 missed the measured gap by 0.2 eV on average."}, "notes": ["The change that spin–orbit coupling makes to the gap is from HSE06 made self-consistent with it.", "In our tests on 16 gaps under 4 eV, HSE06 with the coupling was 0.2 eV narrower than measured on average, and it can be 1 eV narrower in an ionic crystal.", "Coordinates of k are in the reciprocal axes of the conventional cell."], "caution": "Some of these results are doubtful; see the notes after them.", "values": {"band_gap_eV": 0.07, "gap_type": "direct", "valence_top_at": "Γ", "conduction_bottom_at": "Γ", "least_direct_gap_eV": 0.07, "band_gap_with_spin_orbit_eV": 0.0}, "structure": {"cell": {"a": 5.782, "c": 15.04}, "sites": [["Pb", "6c", 0, 0, 0.1507], ["Hg", "6c", 0, 0, 0.3766], ["O", "18f", 0.0245, 0.3853, 0.4201]], "relaxed_in": "r²SCAN", "starting_structure": "a calculated one, made by putting other elements into a structure from the Materials Project or the Crystallography Open Database and relaxing it with the learned potential PET-OMat"}, "ground_state": {"method": "r²SCAN", "program": "dft", "energy_above_hull_meV_per_atom": 37, "band_gap_eV": 0.0, "band_gap_with_spin_orbit_eV": 0.0, "magnetic_order": "none"}, "notes_on_the_results": {"notes": ["The valence bands are as high at a point near k = (0.16, −0.11, 0.52), to within 0.01 eV.", "With the coupling, any gap is under 0.05 eV.", "The remaining notes are on the crystal's structure and ground state.", "The ground state's bands, in r²SCAN, touch or overlap only slightly, and that functional can close a real gap.", "Spin–orbit coupling takes the ground state's density of states at the Fermi level from 0.05 to 0.00 per eV per atom."]}, "run_times": {"this_property": ["HSE06 single point with band energies, 3 runs (10 atoms, 100 k-points): from 32 s (bands at 3 k-points) to 39 s (bands at 4 k-points) on 16 vCPUs (Intel Xeon), summing to 1.8 min.", "HSE06+SOC single point with band energies (10 atoms, 100 k-points, bands at 3 k-points): 1.8 min on 16 vCPUs (AMD EPYC).", "Together these used 58 vCPU-minutes."]}}